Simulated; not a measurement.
{"formula": "Y2CuGe2O8", "space_group": "Cm", "property": "Bader charges", "method": {"name": "r²SCAN+U (U = 3 eV on Cu), with Bader's analysis of the density", "program": "our DFT code", "known_error": "In our tests on over 100 crystals, our DFT code's and VASP's mean charges of an element differed by 0.01 e in the median, and by about 0.3 e at most, in perchlorates, where our DFT code's match a calculation with all the electrons."}, "notes": ["Sites are numbered by element in the order of the structure's list, and are given only where an element's atoms differ by 0.05 e or more.", "A Bader charge is not an oxidation state: in a salt it's usually smaller, and in an alloy it also counts how the atoms share the space.", "Our own script averages the atoms' charges, and gives any maximum of the density on a bond between two like atoms of a non-metal or metalloid to those atoms.", "The remaining notes are on the crystal's structure and ground state.", "In our tests on ten oxides and oxychlorides of divalent Cu, the gap in r²SCAN with a U missed measured ones by 0.4 eV on average, and was from 1.0 too narrow to 0.4 too wide.", "r²SCAN+U can choose the wrong magnetic order, or give one to a crystal that really has none."], "values": {"mean_charges_e": {"Y": 2.3, "Cu": 1.17, "Ge": 2.46, "O": -1.34}, "charges_of_unlike_sites_e": {"O1": -1.37, "O2": -1.36, "O3": -1.37, "O4": -1.36, "O5": -1.32, "O6": -1.3, "O7": -1.35, "O8": -1.33, "O9": -1.32, "O10": -1.36}, "mean_basin_volumes_Å3": {"Y": 12.4, "Cu": 9.8, "Ge": 7.1, "O": 13.2}}, "structure": {"cell": {"a": 9.49, "b": 15.013, "c": 5.099, "beta": 121.7}, "sites": [["Y", "4b", 0, 0.1191, 0], ["Y", "4b", 0.0027, 0.38, 0.4882], ["Cu", "4b", 0.2081, 0.2927, 0.1859], ["Ge", "2a", 0.245, 0, 0.7842], ["Ge", "2a", 0.741, 0, 0.1908], ["Ge", "4b", 0.2577, 0.2107, 0.7315], ["O", "2a", 0.0711, 0, 0.8215], ["O", "2a", 0.4154, 0, 0.1631], ["O", "2a", 0.5756, 0, 0.8015], ["O", "2a", 0.9169, 0, 0.1559], ["O", "4b", 0.0846, 0.2412, 0.3626], ["O", "4b", 0.2345, 0.4061, 0.3938], ["O", "4b", 0.2442, 0.0925, 0.5645], ["O", "4b", 0.2484, 0.1694, 0.0526], ["O", "4b", 0.2549, 0.328, 0.8852], ["O", "4b", 0.4413, 0.2339, 0.7371]], "relaxed_in": "r²SCAN+U (U = 3 eV on Cu)", "starting_structure": "a guess, made by putting other elements into another crystal's structure, and relaxing or resizing it with learned potentials"}, "ground_state": {"method": "r²SCAN+U", "program": "our DFT code", "energy_above_hull_meV_per_atom": 3, "magnetic_order": "antiferromagnetic"}, "run_times": {"this_property": ["Our DFT code, r²SCAN+U single point with Bader charges (52 atoms, 64 k-points, spin-polarised): 2.4 min on 16 vCPUs (AMD EPYC)."]}}